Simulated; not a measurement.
{"material": "amorphous SiO₂/largely crystalline HfO₂ with an oxide layer of 50% Sn and 50% Zr", "family": "dipole layers between amorphous silica and largely crystalline hafnia", "design": {"dopant": "Zr", "codopant": "Sn", "share": 50}, "added_cations_1e14_per_cm2": {"Sn": 3.63, "Zr": 3.63}, "method": "Learned potentials made this structure. NEP89 quenched the two films, and PET-MAD relaxed them, and then, with every mass set to 25 u, melted the middle of the stack at 5000 K, held it at 3200 K for 4.5 ps, cooled it to 1400 K in 9 ps and then to 100 K, and relaxed it. r²SCAN at 500 eV (PAW, Γ point, dipole correction) then relaxed it for up to 12 steps, towards 0.12 eV/Å. Atoms tagged 0 stayed where the potentials put them, and those tagged 2 moved as one body. The undoped stacks' and crystalline oxides' values were calculated beforehand in the DFT code, with the same PAW files. A threshold shift is the vacuum step of a blank, which is the same stack with a layer of HfO₂, less this stack's.", "check_against_measurements": "This method missed its check: for six elements, differences between mean shifts were 0.32 V off, where 0.25 was allowed and predicting no change gives 0.44. That supports a large change's direction, and not its size. The other quantities are unchecked. No measured shift was compared for Sn. No measured shift was compared for Zr.", "limits": "There is no silicon channel, gate metal or fixed charge, and the layer was put at the interface by hand. The potentials have no explicit long-range electrostatics. PET-MAD's energies favour large dipoles more than r²SCAN's do, so it probably exaggerates differences between layers. The slab's free faces can set its gap. The melt's height is fixed by an assumed volume for each oxide, which the added thickness mostly repeats.", "note": "This is one small glass. Its step scatters from glass to glass by 0.6 to 1.2 V, depending on the layer, so only the mean of many is a prediction. A state's shares are as the DFT code divides it among the atoms, and another division would give other shares.", "zero_of_the_shifts": "The blank only adds HfO₂ to HfO₂, which should shift nothing, yet its vacuum step lies 0.26 ± 0.05 V from that of the stack with no layer, for an unknown cause. So the zero of these shifts is unsure by about that much, and those from the blank were mostly more negative than the measured ones. This layer's mean shift is negative from the blank and positive from the stack with no layer, so the calculation doesn't show which way it moves a threshold.", "threshold_shift_of_all_cells_V": {"mean": -0.092, "standard_error": 0.066, "cells": 121, "mean_from_the_stack_with_no_layer": 0.193}, "r2SCAN": {"vacuum_step_hafnia_less_silica_eV": -1.875, "slab_gap_eV": 3.475, "highest_filled_state_shares": {"O": 0.96, "Si": 0.02, "Hf": 0.0, "Sn": 0.0, "Zr": 0.01}, "lowest_empty_state_shares": {"O": 0.56, "Si": 0.03, "Hf": 0.02, "Sn": 0.33, "Zr": 0.06}, "threshold_shift_V": -0.021, "largest_force_left_eV_per_angstrom": 0.103, "dopants": {"Sn": {"effective_coordination_number": 4.79, "oxygen_bond_angstrom": 2.008, "share_of_its_oxygens_on_Si": 0.61, "share_of_its_oxygens_on_Hf": 0.5}, "Zr": {"effective_coordination_number": 5.03, "oxygen_bond_angstrom": 2.078, "share_of_its_oxygens_on_Si": 0.53, "share_of_its_oxygens_on_Hf": 0.58}}, "Si_O_Si_bridges": 39, "oxygens_on_one_Si": 19, "O_O_bonds": 0}, "structure_from_the_learned_potentials": {"cell_angstrom": [10.5, 10.5, 29.0], "elements": "O O O O Si Si O Si Si Si Si O O Si O O O O Si O O O Si O O O Si Si O Si Si Si Si O O O O Si O O O Si O Si O O O O Si O O O O O O Si Si O Si O O O O O Si O O O O Si O O Hf O O O O O O O O O O O O O O Hf O Hf O Hf O O Hf O O O O O Hf Hf O Hf O O O O O Hf O Hf Hf Hf O Hf O Hf O Hf O O O O O O Hf Hf Hf O Hf O O O Hf Hf Hf O O O O Hf Hf O O O O O Sn O Zr O O O Sn O O O Zr O Sn Zr O O O O Zr Sn", "tags": "111001101011111101001001001001000101011101111011100000110100111010100101112111121122211222112212121121212222222112221212121211122212112121121112111111111111111111111111", "positions_angstrom": [[1.889, 4.608, 11.084], [5.928, 7.45, 13.23], [5.546, 9.99, 9.772], [1.158, 9.436, 7.157], [10.282, 9.322, 7.963], [6.882, 7.394, 11.912], [4.245, 4.412, 14.1], [3.871, 9.848, 6.471], [1.448, 5.076, 12.549], [7.702, 5.45, 6.422], [4.149, 0.103, 9.285], [6.411, 6.295, 10.839], [1.779, 8.46, 11.234], [9.207, 8.224, 13.204], [2.485, 0.867, 18.486], [3.088, 2.045, 12.284], [6.388, 6.367, 6.223], [0.894, 0.573, 11.482], [8.786, 3.986, 8.815], [4.925, 8.612, 6.301], [10.305, 4.298, 9.325], [4.45, 1.598, 8.792], [5.206, 7.167, 6.984], [8.909, 4.052, 14.879], [5.641, 7.363, 8.549], [8.546, 9.056, 5.383], [4.25, 0.677, 16.111], [4.771, 2.083, 7.279], [7.656, 3.997, 5.688], [1.404, 4.066, 9.653], [1.164, 9.407, 5.545], [3.706, 4.853, 7.879], [9.131, 0.048, 5.786], [4.677, 5.087, 9.203], [3.899, 6.18, 6.943], [7.79, 3.536, 9.988], [9.299, 10.493, 7.415], [7.472, 2.531, 11.228], [7.169, 8.827, 11.271], [10.104, 2.31, 18.085], [9.624, 7.906, 7.502], [0.575, 9.535, 11.058], [5.58, 0.148, 12.359], [7.23, 3.644, 15.166], [4.931, 7.509, 15.533], [0.422, 7.996, 5.137], [3.098, 0.218, 10.46], [3.194, 8.513, 13.488], [5.116, 6.516, 9.863], [3.931, 3.467, 7.047], [6.352, 2.299, 7.147], [4.395, 0.877, 6.236], [0.125, 0.099, 5.079], [2.744, 9.601, 5.286], [8.087, 9.136, 13.909], [2.22, 1.447, 11.068], [9.46, 7.758, 5.867], [9.921, 9.038, 12.054], [7.792, 2.586, 6.493], [8.871, 6.288, 5.646], [5.986, 2.774, 11.799], [8.662, 2.933, 12.273], [8.354, 6.921, 12.499], [8.246, 1.367, 5.504], [6.469, 10.282, 11.073], [8.867, 2.793, 7.704], [1.767, 2.474, 9.833], [2.251, 5.004, 8.578], [7.91, 5.144, 8.028], [2.919, 7.696, 12.073], [3.472, 9.816, 8.059], [0.024, 9.435, 9.54], [1.694, 2.761, 18.729], [6.348, 2.468, 14.55], [1.452, 9.555, 23.918], [4.046, 7.267, 10.908], [3.301, 7.719, 18.029], [0.426, 2.471, 20.319], [5.743, 6.03, 19.797], [6.695, 6.056, 23.921], [0.169, 9.889, 19.154], [3.121, 2.624, 20.274], [1.767, 7.804, 22.101], [9.51, 9.56, 23.868], [9.506, 6.064, 23.875], [8.813, 6.101, 20.32], [8.666, 7.8, 18.189], [5.547, 0.807, 23.489], [4.297, 4.314, 21.908], [8.139, 6.06, 22.399], [7.854, 0.807, 18.602], [4.559, 7.712, 19.681], [4.297, 0.807, 21.903], [7.023, 4.309, 22.105], [6.947, 5.966, 17.788], [7.022, 0.808, 22.105], [3.185, 6.046, 20.11], [4.253, 6.067, 23.866], [8.63, 4.802, 18.09], [1.421, 4.061, 13.8], [5.551, 4.308, 23.493], [4.192, 0.782, 19.724], [7.021, 7.809, 22.107], [4.583, 4.304, 19.776], [1.77, 0.807, 22.101], [9.549, 0.808, 21.915], [9.509, 2.558, 23.87], [6.696, 9.559, 23.921], [1.768, 4.311, 22.095], [2.885, 9.556, 22.385], [4.254, 9.559, 23.858], [9.556, 1.021, 19.757], [1.927, 9.343, 18.291], [0.304, 0.806, 23.496], [9.548, 4.311, 21.916], [5.547, 7.808, 23.493], [8.415, 9.485, 20.275], [0.305, 4.307, 23.496], [5.997, 7.743, 18.12], [0.302, 7.805, 23.499], [6.03, 4.184, 18.305], [1.451, 6.053, 23.919], [5.518, 9.687, 19.647], [1.452, 2.56, 23.912], [3.238, 4.225, 18.212], [1.379, 3.274, 16.591], [6.529, 8.903, 15.088], [2.888, 6.058, 22.388], [8.137, 9.558, 22.397], [4.254, 2.559, 23.857], [9.556, 4.216, 19.878], [6.696, 2.558, 23.917], [3.036, 9.425, 20.145], [5.208, 10.491, 14.981], [8.139, 2.558, 22.395], [9.763, 7.905, 19.871], [2.886, 2.56, 22.383], [5.54, 2.299, 19.81], [8.29, 2.684, 20.264], [9.55, 7.805, 21.915], [2.708, 5.971, 16.02], [2.085, 5.984, 18.07], [7.207, 9.351, 18.513], [4.296, 7.807, 21.905], [7.347, 9.733, 16.6], [6.974, 4.766, 13.646], [10.158, 7.581, 14.321], [7.574, 0.949, 10.798], [5.502, 5.88, 14.457], [0.97, 7.45, 19.027], [9.847, 3.811, 16.728], [6.374, 4.871, 16.007], [7.702, 7.062, 15.926], [10.426, 5.571, 12.317], [2.731, 3.93, 15.287], [2.416, 6.339, 12.835], [5.034, 1.122, 17.515], [0.13, 5.783, 16.671], [2.94, 8.036, 15.439], [3.624, 1.983, 15.316], [8.827, 4.762, 12.959], [4.939, 1.84, 13.219], [0.782, 4.664, 18.965], [3.23, 9.908, 16.469], [7.84, 2.823, 16.547], [1.109, 8.468, 16.525], [9.721, 7.446, 16.274], [6.685, 2.313, 18.126]]}, "structure_after_r2SCAN": {"cell_angstrom": [10.5, 10.5, 29.0], "elements": "O O O O Si Si O Si Si Si Si O O Si O O O O Si O O O Si O O O Si Si O Si Si Si Si O O O O Si O O O Si O Si O O O O Si O O O O O O Si Si O Si O O O O O Si O O O O Si O O Hf O O O O O O O O O O O O O O Hf O Hf O Hf O O Hf O O O O O Hf Hf O Hf O O O O O Hf O Hf Hf Hf O Hf O Hf O Hf O O O O O O Hf Hf Hf O Hf O O O Hf Hf Hf O O O O Hf Hf O O O O O Sn O Zr O O O Sn O O O Zr O Sn Zr O O O O Zr Sn", "tags": "111001101011111101001001001001000101011101111011100000110100111010100101112111121122211222112212121121212222222112221212121211122212112121121112111111111111111111111111", "positions_angstrom": [[1.877, 4.588, 11.082], [5.902, 7.542, 13.168], [5.549, 9.999, 9.764], [1.158, 9.436, 7.157], [10.282, 9.322, 7.963], [6.875, 7.44, 11.867], [4.187, 4.55, 14.083], [3.871, 9.848, 6.471], [1.402, 5.11, 12.515], [7.702, 5.45, 6.422], [4.152, 0.105, 9.28], [6.402, 6.308, 10.832], [1.767, 8.484, 11.197], [9.179, 8.287, 13.166], [2.41, 1.034, 18.42], [3.085, 2.063, 12.276], [6.388, 6.367, 6.223], [0.906, 0.593, 11.479], [8.786, 3.986, 8.815], [4.925, 8.612, 6.301], [10.306, 4.288, 9.321], [4.45, 1.598, 8.792], [5.206, 7.167, 6.984], [8.84, 4.177, 14.811], [5.641, 7.363, 8.549], [8.546, 9.056, 5.383], [4.174, 0.805, 16.061], [4.771, 2.083, 7.279], [7.656, 3.997, 5.688], [1.404, 4.062, 9.642], [1.164, 9.407, 5.545], [3.706, 4.853, 7.879], [9.131, 0.048, 5.786], [4.677, 5.086, 9.2], [3.899, 6.18, 6.943], [7.788, 3.56, 9.991], [9.299, 10.493, 7.415], [7.461, 2.541, 11.213], [7.206, 8.849, 11.209], [10.012, 2.507, 18.043], [9.624, 7.906, 7.502], [0.572, 9.566, 11.04], [5.635, 0.136, 12.366], [7.16, 3.766, 15.11], [4.896, 7.626, 15.48], [0.422, 7.996, 5.137], [3.114, 0.225, 10.467], [3.183, 8.543, 13.45], [5.108, 6.518, 9.854], [3.931, 3.467, 7.047], [6.352, 2.299, 7.147], [4.395, 0.877, 6.236], [0.125, 0.099, 5.079], [2.744, 9.601, 5.286], [8.065, 9.214, 13.856], [2.231, 1.46, 11.055], [9.46, 7.758, 5.867], [9.904, 9.085, 12.02], [7.792, 2.586, 6.493], [8.871, 6.288, 5.646], [5.966, 2.761, 11.769], [8.625, 2.96, 12.28], [8.332, 6.97, 12.484], [8.246, 1.367, 5.504], [6.491, 10.299, 11.047], [8.867, 2.793, 7.704], [1.782, 2.474, 9.814], [2.251, 5.004, 8.578], [7.91, 5.144, 8.028], [2.9, 7.724, 12.04], [3.472, 9.816, 8.059], [0.018, 9.464, 9.531], [1.616, 2.922, 18.668], [6.284, 2.567, 14.53], [1.369, 9.722, 23.832], [4.036, 7.277, 10.889], [3.23, 7.878, 17.939], [0.34, 2.617, 20.255], [5.658, 6.193, 19.714], [6.611, 6.224, 23.834], [0.069, 10.055, 19.045], [3.039, 2.797, 20.199], [1.683, 7.972, 22.015], [9.426, 9.727, 23.782], [9.423, 6.231, 23.789], [8.707, 6.269, 20.226], [8.587, 7.963, 18.105], [5.464, 0.974, 23.403], [4.213, 4.481, 21.822], [8.055, 6.227, 22.312], [7.774, 0.961, 18.516], [4.48, 7.881, 19.591], [4.213, 0.974, 21.817], [6.939, 4.476, 22.019], [6.888, 6.125, 17.724], [6.938, 0.975, 22.018], [3.102, 6.208, 20.021], [4.169, 6.234, 23.78], [8.577, 4.988, 17.993], [1.377, 4.137, 13.798], [5.467, 4.476, 23.406], [4.114, 0.94, 19.648], [6.937, 7.976, 22.021], [4.507, 4.46, 19.694], [1.686, 0.974, 22.014], [9.466, 0.976, 21.828], [9.425, 2.725, 23.783], [6.612, 9.726, 23.834], [1.684, 4.478, 22.009], [2.801, 9.723, 22.298], [4.17, 9.727, 23.772], [9.474, 1.18, 19.676], [1.842, 9.512, 18.213], [0.221, 0.974, 23.409], [9.465, 4.478, 21.829], [5.463, 7.975, 23.407], [8.329, 9.646, 20.194], [0.221, 4.475, 23.41], [5.925, 7.905, 18.045], [0.219, 7.973, 23.413], [5.975, 4.339, 18.244], [1.368, 6.22, 23.833], [5.436, 9.849, 19.572], [1.368, 2.728, 23.826], [3.176, 4.376, 18.126], [1.313, 3.403, 16.547], [6.476, 9.02, 14.998], [2.804, 6.226, 22.301], [8.053, 9.726, 22.311], [4.171, 2.726, 23.771], [9.471, 4.377, 19.786], [6.612, 2.725, 23.83], [2.951, 9.584, 20.06], [5.111, 10.616, 14.912], [8.056, 2.725, 22.309], [9.674, 8.073, 19.788], [2.802, 2.727, 22.296], [5.453, 2.462, 19.733], [8.196, 2.849, 20.172], [9.466, 7.972, 21.828], [2.645, 6.104, 15.98], [2.005, 6.144, 18.027], [7.125, 9.51, 18.421], [4.213, 7.974, 21.819], [7.254, 9.877, 16.512], [6.9, 4.85, 13.575], [10.136, 7.65, 14.278], [7.588, 0.969, 10.768], [5.454, 5.999, 14.398], [0.897, 7.625, 18.977], [9.788, 3.952, 16.638], [6.326, 5.009, 15.944], [7.64, 7.212, 15.854], [10.379, 5.583, 12.244], [2.694, 4.051, 15.269], [2.357, 6.381, 12.787], [4.978, 1.252, 17.452], [0.084, 5.911, 16.619], [2.897, 8.135, 15.414], [3.558, 2.113, 15.28], [8.757, 4.818, 12.882], [4.93, 1.834, 13.199], [0.722, 4.827, 18.931], [3.152, 10.049, 16.424], [7.78, 2.97, 16.499], [1.045, 8.587, 16.473], [9.676, 7.575, 16.218], [6.613, 2.467, 18.059]]}, "run_times": ["melt and quench of 2 cells with the learned potential PET-MAD, 64 runs (168 atoms): 2,034 to 7,077 s each on 4 vCPUs (AMD EPYC, Intel Xeon).", "r²SCAN relaxation, 127 runs (168 atoms): 129 to 1,223 s each on 16 vCPUs (AMD EPYC, Intel Xeon).", "HSE06 single point, 4 runs (168 atoms): 592 to 696 s each on 16 vCPUs (AMD EPYC, Intel Xeon)."]}